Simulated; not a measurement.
{"formula": "Hf2Pt2Au", "space_group": "P4/mbm", "property": "plasma frequency and Fermi velocity", "method": {"name": "r²SCAN", "program": "The DFT code and BoltzTraP2 26.3.1", "known_error": "In our tests on 28 metals, its plasma frequencies missed the measured ones by 13% in the median and were mostly too high, most of all in the magnets Fe and FeSn, at 1.7 and 2.6 times the measured."}, "notes": ["BoltzTraP2 interpolated the bands from 745 irreducible k-points. The sums over the Fermi surface are at 300 K, without spin–orbit coupling. The plasma frequency is Drude's, unscreened. All electrons are taken to have one mean free path λ, which isn't calculated. Correlations that make electrons heavier are left out."], "structure": {"cell": {"a": 7.475, "c": 3.31}, "sites": [["Hf", "4g", 0.1681, 0.6681, 0], ["Pt", "4h", 0.3682, 0.8682, 0.5], ["Au", "2b", 0, 0, 0.5]], "relaxed_in": "r²SCAN", "starting_structure": "a calculated one from the Alexandria database"}, "values": {"plasma_frequency_eV": 4.44, "rms_fermi_velocity_1e5_m_per_s": 4.95, "resistivity_times_mean_free_path_1e-16_ohm_m2": 13.7, "lowest_plasma_frequency_eV": 3.71, "highest_plasma_frequency_eV": 5.62, "resistivity_times_mean_free_path_along_best_axis_1e-16_ohm_m2": 9.56, "resistivity_times_mean_free_path_along_worst_axis_1e-16_ohm_m2": 17.5}, "ground_state": {"method": "r²SCAN", "program": "dft", "energy_above_hull_meV_per_atom": 100, "magnetic_order": "none"}, "notes_on_the_results": {"notes": ["The plasma frequency is 3.71 eV in the ab plane and 5.62 along c, with a root mean square of 4.44. On their own k-mesh, these sums have 0.57 states per eV and atom at the Fermi level.", "The resistivity times λ is 17.5 × 10⁻¹⁶ Ω m² in the ab plane and 9.56 along c, with a harmonic mean of 13.7."]}, "run_times": {"this_property": ["r²SCAN single point with band energies (10 atoms, 252 k-points, bands at 54 k-points): 24 s on 4 vCPUs (Intel Xeon).", "r²SCAN single point with band energies, 6 runs (10 atoms, 252 k-points): from 17 s (bands at 300 k-points) to 42 s (bands at 320 k-points) on 16 vCPUs (Intel Xeon), summing to 2.8 min.", "BoltzTraP2, band interpolation and Boltzmann transport, 4 runs (10 atoms): from 6 s (7 bands, 54 irreducible k-points) to 10 s (8 bands, 745 irreducible k-points) on 4 vCPUs (AMD EPYC), summing to 31 s.", "Together these used 49 vCPU-minutes."]}}